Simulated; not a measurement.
{"formula": "Mg4Mo3O12", "space_group": "Pnma", "property": "effective masses", "method": {"name": "r²SCAN+U without spin–orbit coupling or phonons, as the bare bands' conductivity masses, averaged over each edge's carriers at 300 K", "program": "The DFT code and BoltzTraP2 26.3.1"}, "notes": ["A carrier's mass is the harmonic mean over directions.", "The distance to the next band is the least at one k-point, among the states within 0.1 eV of the edge.", "The moments are held in their order, which a real crystal may have lost at 300 K. Another order, even of nearly the same energy, can halve or double a heavy mass.", "Values are capped at 50 mₑ. A heavier mass is only rough, and the interpolation's noise can make it far too light.", "These masses can depend strongly on the U, and with the same U two codes differed by a quarter in one of our tests. Real carriers in such a crystal may hop as small polarons, which are left out.", "Coordinates of k are in the reciprocal axes of the conventional cell.", "The remaining notes are on the crystal's structure and ground state.", "The gap in r²SCAN+U may be too narrow, but a U on Mo or W can also open a gap in a crystal that is really a metal.", "r²SCAN+U can choose the wrong magnetic order, or give one to a crystal that really has none.", "A U can give moments to a compound with one d electron that really has none, as it does the metal SrVO₃, and VO₂, whose ions really pair."], "caution": "Some of these results are doubtful; see the notes after them.", "structure": {"cell": {"a": 5.145, "b": 10.599, "c": 17.074}, "sites": [["Mg", "4c", 0.0766, 0.25, 0.2495], ["Mg", "4c", 0.2775, 0.25, 0.6969], ["Mg", "8d", 0.2379, 0.0709, 0.5264], ["Mo", "4c", 0.2736, 0.25, 0.0548], ["Mo", "8d", 0.2163, 0.0343, 0.8329], ["O", "4c", 0.0611, 0.25, 0.5052], ["O", "4c", 0.3356, 0.25, 0.156], ["O", "8d", 0.0229, 0.6245, 0.2764], ["O", "8d", 0.0434, 0.623, 0.1201], ["O", "8d", 0.0815, 0.1154, 0.0362], ["O", "8d", 0.0838, 0.0045, 0.4227], ["O", "8d", 0.1757, 0.6215, 0.7916]], "relaxed_in": "r²SCAN+U (U = 2.7 eV on Mo)", "starting_structure": "a calculated one from the Materials Project"}, "values": {"electron_mass_mₑ": 10, "electron_masses_by_direction_mₑ": {"along a": 4.8, "along b": 11, "along c": "over 50"}, "electron_density_of_states_mass_mₑ": 8.9, "effective_density_of_conduction_states_at_300_K_per_cm3": 6.7e+20, "conduction_bottom_at": "Γ", "distance_to_the_next_conduction_band_of_its_spin_eV": 0.0, "hole_mass_mₑ": 15, "hole_masses_by_direction_mₑ": {"along a": 5.4, "along c": "over 50", "along b": "over 50"}, "hole_density_of_states_mass_mₑ": 15, "effective_density_of_valence_states_at_300_K_per_cm3": 1.5e+21, "valence_top_at": "near k = (0.43, 0, 0)", "distance_to_the_next_valence_band_of_its_spin_eV": 0.0}, "ground_state": {"method": "r²SCAN+U", "program": "dft", "energy_above_hull_meV_per_atom": 58, "magnetic_order": "antiferromagnetic"}, "notes_on_the_results": {"notes": ["Electrons, whose edge lies at Γ: 4.83 mₑ along a, 11.4 along b and 930 along c, with a harmonic mean of 10.1. Their density-of-states mass, with all bands and valleys, is 8.92 mₑ. Two bands of one spin meet at the edge, to within 5 meV.", "Holes, whose edge lies at a point near k = (0.43, 0, 0): 5.40 mₑ along a, 130 along c and 180 along b, with a harmonic mean of 15.1. Their density-of-states mass, with all bands and valleys, is 15.1 mₑ. At the edge's own wavevector, the next band of its spin lies 0.01 eV lower. Among the states within 0.1 eV of the edge, that vertical distance falls to zero."], "on_the_method": {"known_error": "We have no test on magnets or on bands as narrow as its electrons' and holes', whose masses depend strongly on the functional and the U, and whose real carriers often hop as small polarons."}}, "run_times": {"this_property": ["r²SCAN+U single point with band energies, 8 runs (76 atoms, 48 k-points, spin-polarised): from 88 s (bands at 1 k-point) to 11 min (bands at 160 k-points) on 16 vCPUs (AMD EPYC), summing to 53 min.", "BoltzTraP2, band interpolation and Boltzmann transport (76 atoms, 32 bands, 113 irreducible k-points): 6 s on 4 vCPUs (AMD EPYC).", "Together these used 14 vCPU-hours."]}}